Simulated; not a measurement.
{"formula": "C2H18N8O8P2", "space_group": "P-1", "property": "Seebeck coefficient against doping and temperature", "of": {"carriers": "electrons"}, "method": {"name": "Boltzmann equation at a constant relaxation time, on r²SCAN's bands with spin–orbit coupling and without rVV10", "program": "The DFT code and BoltzTraP2 26.3.1", "known_error": "In our only tests with gaps over 1 eV in r²SCAN, on three oxides and TiCoSb, whose gaps reach 2.2 eV, it fell short of all 14 measured coefficients, typically by a third."}, "notes": ["BoltzTraP2 interpolated the bands from 201 k-points that symmetry leaves distinct, and misses further points near the edges by about 1 meV.", "Each mass is that of one parabolic band with as many electrons and the same conductivity or Seebeck coefficient.", "The values without an axis are for grains of all orientations side by side. In so low a symmetry the axes are the conductivity's principal ones, which are found anew at each doping and temperature.", "While one sign of carrier conducts, the coefficient depends on how the relaxation time changes with energy, and not on its length. The second set of values has scattering in proportion to the density of states, which in doped crystals missed measurements by more, nearly always falling short, and sometimes had the wrong sign.", "The highest power factor is sought among the dopings of 10¹⁷ to 10²¹ per cm³ that give the coefficient the carriers' own sign, and leave the Fermi level within 0.5 eV of the gap.", "Doping only moves the Fermi level in the static crystal's bands, which is crude at 10²¹ per cm³. Phonon drag and polarons are left out, and whether the crystal can be so doped or so heated isn't calculated.", "The remaining notes are on the crystal's structure and ground state.", "The gap in r²SCAN+rVV10 is typically 20 to 30% too narrow, by our tests."], "values": {"net_doping_per_cm3": [1e+18, 1e+19, 1e+20, 1e+21], "seebeck_coefficient_microvolt_per_K": {"300 K": [-476, -282, -119, -55], "600 K": [-610, -413, -230, -99], "900 K": [-697, -499, -306, -139]}, "seebeck_coefficient_with_scattering_by_density_of_states_microvolt_per_K": {"300 K": [-414, -224, -68, 88], "600 K": [-529, -332, -145, 21], "900 K": [-609, -411, -216, -35]}, "seebeck_coefficient_by_axis_microvolt_per_K": {"best conducting": {"300 K": [-479, -285, -122, -51], "600 K": [-612, -415, -231, -101], "900 K": [-699, -501, -308, -141]}, "second": {"300 K": [-479, -285, -126, -71], "600 K": [-625, -428, -246, -109], "900 K": [-707, -509, -315, -141]}, "third": {"300 K": [-468, -274, -105, -28], "600 K": [-586, -390, -204, -72], "900 K": [-676, -478, -285, -126]}}, "conductivity_over_relaxation_time_1e18_per_ohm_m_s": {"300 K": [0.031, 0.31, 2.8, 11], "600 K": [0.018, 0.18, 1.6, 8.3], "900 K": [0.0098, 0.097, 0.92, 6.2]}, "conductivity_over_relaxation_time_by_axis_1e18_per_ohm_m_s": {"best conducting": {"300 K": [0.041, 0.4, 3.8, 15], "600 K": [0.024, 0.24, 2.1, 11], "900 K": [0.013, 0.13, 1.2, 8.3]}, "second": {"300 K": [0.029, 0.28, 2.6, 13], "600 K": [0.018, 0.18, 1.6, 9.4], "900 K": [0.01, 0.1, 0.96, 6.9]}, "third": {"300 K": [0.025, 0.25, 2.1, 5.9], "600 K": [0.013, 0.13, 1.1, 4.4], "900 K": [0.0062, 0.061, 0.56, 3.4]}}, "fermi_level_above_the_conduction_band_bottom_eV": {"300 K": [-0.08, -0.01, 0.08, 0.2], "600 K": [-0.24, -0.12, 0.01, 0.16], "900 K": [-0.45, -0.27, -0.09, 0.11]}, "conductivity_mass_in_electron_masses": {"300 K": [0.9, 0.91, 1.0, 2.5], "600 K": [1.5, 1.6, 1.8, 3.4], "900 K": [2.9, 2.9, 3.1, 4.5]}, "seebeck_mass_in_electron_masses": {"300 K": [0.87, 0.88, 0.96, 1.9], "600 K": [1.2, 1.2, 1.3, 1.8], "900 K": [1.6, 1.6, 1.7, 1.8]}, "highest_power_factor_over_relaxation_time_1e10_W_per_m_K2_s": {"300 K": 4.0, "600 K": 9.8, "900 K": 13}, "doping_at_that_power_factor_per_cm3": {"300 K": 9e+19, "600 K": 3e+20, "900 K": 6e+20}, "seebeck_coefficient_at_that_power_factor_microvolt_per_K": {"300 K": -123, "600 K": -156, "900 K": -176}, "gap_of_these_bands_eV": 5.68}, "structure": {"cell": {"a": 6.736, "b": 6.649, "c": 7.363, "alpha": 84.74, "beta": 80.24, "gamma": 81.77}, "sites": [["C", "2i", 0.0567, 0.2425, 0.4457], ["H", "1a", 0, 0, 0], ["H", "1d", 0.5, 0, 0], ["H", "2i", 0.0752, 0.2329, 0.7211], ["H", "2i", 0.0888, 0.2382, 0.1655], ["H", "2i", 0.22, 0.7055, 0.6319], ["H", "2i", 0.221, 0.7159, 0.3945], ["H", "2i", 0.3142, 0.2156, 0.26], ["H", "2i", 0.4119, 0.3314, 0.6163], ["H", "2i", 0.4132, 0.086, 0.6369], ["H", "2i", 0.444, 0.488, 0.8447], ["P", "2i", 0.2874, 0.7487, 0.9995], ["O", "2i", 0.0572, 0.8239, 0.0336], ["O", "2i", 0.3086, 0.5829, 0.8544], ["O", "2i", 0.3624, 0.6537, 0.1741], ["O", "2i", 0.4071, 0.9213, 0.9067], ["N", "2i", 0.1536, 0.2425, 0.5897], ["N", "2i", 0.1608, 0.2318, 0.2765], ["N", "2i", 0.1454, 0.7494, 0.5231], ["N", "2i", 0.3668, 0.2147, 0.5606]], "relaxed_in": "r²SCAN+rVV10", "starting_structure": "a calculated one from the Materials Project"}, "ground_state": {"method": "r²SCAN+rVV10", "program": "dft", "energy_above_hull_meV_per_atom": 96, "magnetic_order": "none"}, "notes_on_the_results": {"notes": ["The bands have a gap of 5.68 eV, against a gap of 5.68 eV without spin–orbit coupling. Without spin–orbit coupling the ground state has a narrower gap, of 5.57 eV, but these bands' own was kept.", "Within 0.3 eV of their bottom, the conduction bands have minima at Γ (one valley), at the zone-boundary point k = (0.5, 0.5, 0) (one valley, 0.19 eV higher) and at a point near k = (0.27, −0.08, 0.03) (2 valleys, 0.29 eV higher). Here k is in the reciprocal axes of the conventional cell. Valleys with a barrier of under 15 meV between them count as one."]}, "run_times": {"this_property": ["r²SCAN single point, 2 runs (38 atoms): 7 s (36 k-points) and 15 s (140 k-points) on 16 vCPUs (AMD EPYC).", "r²SCAN single point with band energies, 2 runs (38 atoms, 36 k-points): 8 s (bands at 37 k-points) and 17 s (bands at 125 k-points) on 16 vCPUs (AMD EPYC).", "r²SCAN+SOC single point with band energies, 2 runs (38 atoms, 36 k-points): 25 s (bands at 71 k-points) and 2.1 min (bands at 170 k-points) on 16 vCPUs.", "BoltzTraP2, band interpolation and Boltzmann transport (38 atoms, 13 bands, 201 irreducible k-points): 5 s on 4 vCPUs (AMD EPYC).", "BoltzTraP2, band interpolation and search for valleys (38 atoms, 13 bands, 201 irreducible k-points): 2 s on 4 vCPUs (AMD EPYC).", "Together these used 54 vCPU-minutes."]}}